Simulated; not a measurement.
{"formula": "Y2Rh", "space_group": "C2/m", "property": "magnetic ground state among collinear orders", "method": {"name": "r²SCAN", "program": "dft", "known_error": "On metals with no moment on V to Ni or in an f shell in our tests, it told rightly whether a magnet has a net moment or is an antiferromagnet in 4 of 7, gave moments to 7 of 18 that have no magnetic order, and made weak magnets' moments several times too large. Its competing phases and elements may have used any of our builds. Put on one zero, their energies agreed within 0.13 meV per atom in nine of ten, but about one magnetic run in fifty ended in another state."}, "notes": ["The moments are spins alone, and a site's is that within a sphere whose radius is about 0.4 of its atom's shortest bond.", "A label such as Y1 counts that element's sites, in the structure's order.", "The polarisation is averaged over about 0.1 eV."], "caution": "Some of these results are doubtful; see the notes after them.", "values": {"magnetic_order": "ferromagnetic", "kind_of_order_is_decided_in_this_method": false, "net_moment_μB_per_formula_unit": 0.32, "magnetisation_T": 0.049, "site_moments_μB": {"Y1": 0.06, "Y2": 0.04}, "spin_polarisation_at_fermi_level_percent": 1, "list_of_orders": [{"order": "parallel spins", "energy_meV_per_magnetic_atom": 0}, {"order": "no moments", "energy_meV_per_magnetic_atom": 8.2}]}, "structure": {"cell": {"a": 12.066, "b": 3.775, "c": 8.157, "beta": 124.33}, "sites": [["Y", "4i", 0.0809, 0, 0.3825], ["Y", "4i", 0.3285, 0, 0.9174], ["Rh", "4i", 0.3704, 0, 0.306]], "relaxed_in": "r²SCAN", "starting_structure": "a calculated one from the Alexandria database"}, "ground_state": {"method": "r²SCAN", "program": "dft", "energy_above_hull_meV_per_atom": 34}, "notes_on_the_results": {"notes": ["By their coarse meshes of k-points, the list's energies can be several meV off.", "The magnetic order is undecided, since a rougher run with opposed spins, which are slight within the atomic spheres, ended near or below parallel spins and wasn't followed up. The values are for the lowest of the other states. DFT often gives a metal weak moments that the real one lacks, so this one's may not be real.", "No state is clearly lower than this one, of those found from nine collinear starts. The list's distances and energies, per Y, are from rougher runs with fewer k-points, on the structure relaxed from parallel spins. With the two compared states relaxed and with the full k-points, the best other state lies 6.4 meV per Y higher. Most of the moment lies outside the spheres of the atoms that count as magnetic, so these energies aren't couplings between those atoms' spins. One rougher run, whose opposed spins are slight within the atomic spheres, ended 3.1 meV per Y above parallel spins, and isn't counted among the other states. So parallel spins may lead by less or not at all."]}}